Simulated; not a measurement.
{"formula": "TaIrGa", "space_group": "P-62m", "property": "Mössbauer parameters", "of": {"nucleus": "193Ir"}, "method": {"name": "r²SCAN", "program": "dft", "known_error": "These runs use's own PAW data, which differ from the ground state's."}, "notes": ["Spin–orbit coupling is left out, which can move the gradients at and beside Ta and Ir. In our tests it moved some heavy elements' by next to nothing, and Bi's in Bi₂Se₃ by over half."], "values": {"sites": {"Ir1": {"isomer_shift_mm_per_s": 0.07, "quadrupole_splitting_mm_per_s": 2.96, "Vzz_1e21_V_per_m2": 19.2, "asymmetry": 0, "Vzz_axis": "along c (towards a neighbouring Ir)"}, "Ir2": {"isomer_shift_mm_per_s": 0.71, "quadrupole_splitting_mm_per_s": 2.22, "Vzz_1e21_V_per_m2": 14.4, "asymmetry": 0, "Vzz_axis": "along c (towards a neighbouring Ir)"}}, "mean_isomer_shift_mm_per_s": 0.5}, "structure": {"cell": {"a": 7.414, "c": 2.913}, "sites": [["Ta", "3f", 0.3671, 0, 0], ["Ir", "1a", 0, 0, 0], ["Ir", "2d", "1/3", "2/3", 0.5], ["Ga", "3g", 0.7062, 0, 0.5]], "relaxed_in": "r²SCAN", "starting_structure": "a calculated one from the Open Quantum Materials Database"}, "ground_state": {"method": "r²SCAN", "program": "dft", "energy_above_hull_meV_per_atom": 0, "magnetic_order": "none"}, "notes_on_the_results": {"notes": ["The parameters are for atoms at rest. Velocities are for the γ ray of 73 keV. The splitting has the sign of eQVzz, for the ground level's tabulated quadrupole moment Q of +751 mb (Stone, IAEA, INDC(NDS)-0833, 2021). A site's number counts its element's sites in the structure's order.", "By Löwdin's projections in the DFT code, Ir1's d orbitals hold 7.97 electrons, and dxy + dx²−y² − (dxz + dyz)/2 − dz² is −0.08, with z along the axis of Vzz; Ir2's d orbitals hold 7.91 electrons, and dxy + dx²−y² − (dxz + dyz)/2 − dz² is +0.06, with z along the axis of Vzz. These counts move charge from anions to cations, so they compare only between sites with like neighbours, and to about 0.03 electron. A positive imbalance makes Vzz more positive, but uneven p orbitals, which aren't counted, often outweigh it.", "The isomer shift is against Ir metal, from the density at the nucleus by a straight line that is fitted to the measured shifts of 7 sites. So few sites make the known error itself unsure, and five of them are complex ions, which we calculated in salts of our own choice."]}, "run_times": {"this_property": ["r²SCAN single point with electric field gradients (9 atoms, 3,388 k-points): 3.2 min on 4 vCPUs (Intel Xeon).", "r²SCAN single point with electric field gradients on a coarser k-mesh as a check (9 atoms, 1,782 k-points): 56 s on 4 vCPUs (Intel Xeon).", "r²SCAN single point (9 atoms, 833 k-points): 27 s on 4 vCPUs (AMD EPYC).", "Together these used 19 vCPU-minutes."]}}